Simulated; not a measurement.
{"formula": "Na2Pb3ThTe6", "space_group": "C2/m", "property": "relaxed structure and formation energy", "method": {"name": "r²SCAN+rVV10", "program": "our DFT code"}, "notes": ["A learned potential took the relaxation's first steps, and DFT finished it. No distortion of lower symmetry was looked for, except any that an order of spins or orbitals brings, so the crystal may be unstable against one.", "The values with spin–orbit coupling rest on a further run, with no atom moved. All the others leave it out. In our tests on ThN and ThTe, the coupling raised the formation energy by 0.01 eV per atom in our DFT code, but by 0.06 and 0.03 in VASP.", "The hull is built from a list of measured and predicted phases of these elements, in the same method. Most of those were relaxed by a learned potential and then loosely by DFT, which in a few left the potential's cell as it was.", "In our tests the cohesive energies of Th to Cm missed by up to 1 eV per atom.", "Without spin–orbit coupling, which lowers free atoms of Tl, Pb, Bi and Po, the cohesive energy is too high.", "A label such as Pb1 counts that element's sites, in the structure's order.", "The formation energy is relative to bcc Na, fcc Pb, fcc Th and trigonal Te.", "Our list of phases has no other structure of this formula, so none was compared.", "Thorium has no stable isotope, so this crystal is radioactive.", "Without spin–orbit coupling, the gap in r²SCAN+rVV10 of a compound of Pb, Bi or Po can be far wider than the real one, as it is in PbTe and Bi₂Te₃.", "With spin–orbit coupling a gap in r²SCAN+rVV10 is usually too narrow, so it needn't be nearer the real one than the gap without."], "structure": {"cell": {"a": 7.875, "b": 13.622, "c": 7.957, "beta": 109.07}, "sites": [["Na", "4g", 0, 0.1682, 0], ["Pb", "2c", 0, 0, 0.5], ["Pb", "4h", 0, 0.3363, 0.5], ["Th", "2b", 0, 0.5, 0], ["Te", "4i", 0.2578, 0, 0.2474], ["Te", "8j", 0.2429, 0.3386, 0.2414]], "relaxed_in": "r²SCAN+rVV10", "before_relaxation": {"source": "a calculated one from the Alexandria database", "space_group": "C2/m", "cell": {"a": 7.967, "b": 13.785, "c": 8.016, "beta": 109.12}, "sites": [["Na", "4g", 0, 0.1681, 0], ["Pb", "2c", 0, 0, 0.5], ["Pb", "4h", 0, 0.3363, 0.5], ["Th", "2b", 0, 0.5, 0], ["Te", "4i", 0.2609, 0, 0.2477], ["Te", "8j", 0.2414, 0.3401, 0.2408]]}}, "values": {"formation_energy_eV_per_atom": -0.908, "energy_above_hull_meV_per_atom": 13, "cohesive_energy_eV_per_atom": 3.65, "band_gap_eV": 1.98, "gap_is_direct": false, "least_direct_gap_eV": 2.02, "density_g_per_cm3": 6.85, "volume_Å3_per_atom": 33.62, "magnetic_order": "none", "formation_energy_with_spin_orbit_eV_per_atom": -0.856, "band_gap_with_spin_orbit_eV": 1.22, "least_direct_gap_with_spin_orbit_eV": 1.22, "dimensions_of_bonding": 3, "is_polar": false, "nearest_neighbours_Å": {"Th–Te": 3.13, "Pb–Te": 3.19, "Na–Te": 3.22}, "neighbours": {"Na": "6 Te (4 at 3.22 and 2 at 3.26 Å) [NaTe₆ octahedron]", "Pb1": "6 Te (4 at 3.23 and 2 at 3.29 Å) [PbTe₆ octahedron, angles 86 to 94°]", "Pb2": "6 Te (2 at 3.19, 2 at 3.24 and 2 at 3.36 Å) [PbTe₆ octahedron]", "Th": "6 Te (4 at 3.13 and 2 at 3.16 Å) [ThTe₆ octahedron]", "Te1": "1 Th at 3.16 Å, 3 Pb (2 at 3.19 and 1 at 3.29 Å) and 2 Na at 3.26 Å", "Te2": "1 Th at 3.13 Å, 2 Na at 3.22 Å and 3 Pb (1 at 3.23, 1 at 3.24 and 1 at 3.36 Å)"}, "lowest_mixture_of_other_formulas": [{"formula": "PbTe", "space_group": "Fm-3m", "share_of_atoms": 0.5, "formation_energy_eV_per_atom": -0.489, "structure_is_from": "the Materials Project"}, {"formula": "Na2ThTe3", "space_group": "C2/m", "share_of_atoms": 0.5, "formation_energy_eV_per_atom": -1.354, "structure_is_from": "Alexandria"}], "energy_above_that_mixture_meV_per_atom": 13}, "notes_on_the_results": {"notes": ["Through its 6 Te, Na shares edges with 3 Na, 6 Pb and 3 Th, and corners with 6 Pb. Through its 6 Te, each Pb shares edges with 4 Na, 6 Pb and 2 Th, and corners with 4 Na and 2 Th. Through its 6 Te, Th shares edges with 6 Na and 6 Pb, and corners with 6 Pb.", "No moments survive from a start with parallel spins.", "The band gap is indirect, from the zone-boundary point k = (0, 0, 0.5) to a point near k = (0.38, 0.89, −0.39). The least direct gap lies at the zone-boundary point k = (0, 0, 0.5). Here k is in the reciprocal axes of the conventional cell."], "on_the_method": {"known_error": "On compounds with a large volume per atom in our tests, it missed measured formation enthalpies by 0.06 eV per atom and volumes by 1.7% on average. Its competing phases and elements may have used any of our builds. Put on one zero, their energies agreed within 0.13 meV per atom in nine of ten, but about one magnetic run in fifty ended in another state."}}, "run_times": {"relaxation_and_ground_state": ["The learned potential PET-MAD, first guess at the structure, which DFT may not use (12 atoms): 10 s on 4 vCPUs (AMD EPYC).", "Our DFT code, r²SCAN+rVV10 single point, 2 runs (12 atoms, 3×3×3 k-mesh): 19 s and 23 s (spin-polarised) on 4 vCPUs (Intel Xeon).", "Our DFT code, r²SCAN+rVV10 single point (12 atoms, 96 k-points): 11 s on 16 vCPUs (Intel Xeon).", "Our DFT code, r²SCAN+rVV10 relaxation (12 atoms, 3×3×3 k-mesh, 6 steps): 11 s on 16 vCPUs (Intel Xeon).", "Our DFT code, r²SCAN+rVV10 single point with band energies, 2 runs (12 atoms, 3×3×3 k-mesh): 9 s (bands at 43 k-points) and 14 s (bands at 81 k-points) on 16 vCPUs.", "Our DFT code, r²SCAN+rVV10 single point with band energies (12 atoms, 3×3×3 k-mesh, bands at 15 k-points): 24 s on 4 vCPUs (Intel Xeon).", "Our DFT code, r²SCAN+rVV10+SOC single point with band energies, 2 runs (12 atoms, 3×3×3 k-mesh): 15 s (with a search for the band edges over many further k-points) and 16 s (bands at 10 k-points) on 16 vCPUs (Intel Xeon).", "Together these used 25 vCPU-minutes."]}}